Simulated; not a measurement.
{"formula": "Sc6RuIr5", "space_group": "Cmmm", "property": "Bader charges", "method": {"name": "r²SCAN, with Bader's analysis of the density", "program": "our DFT code", "known_error": "In our tests on over 100 crystals, our DFT code's and VASP's mean charges of an element differed by 0.01 e in the median, and by about 0.3 e at most, in perchlorates, where our DFT code's match a calculation with all the electrons."}, "notes": ["Sites are numbered by element in the order of the structure's list, and are given only where an element's atoms differ by 0.05 e or more.", "A Bader charge is not an oxidation state: in a salt it's usually smaller, and in an alloy it also counts how the atoms share the space.", "Our own script averages the atoms' charges, and gives any maximum of the density on a bond between two like atoms of a non-metal or metalloid to those atoms.", "Electrons between the atoms, as in an electride, count as an atom's unless the density has a maximum there.", "The values leave out spin–orbit coupling."], "values": {"mean_charges_e": {"Sc": 1.61, "Ru": -1.22, "Ir": -1.68}, "charges_of_unlike_sites_e": {"Ir1": -1.73, "Ir2": -1.76, "Ir3": -1.59}, "mean_basin_volumes_Å3": {"Sc": 9.5, "Ru": 21.3, "Ir": 23.9}}, "structure": {"cell": {"a": 4.536, "b": 13.605, "c": 6.408}, "sites": [["Sc", "4k", 0, 0, 0.2476], ["Sc", "8n", 0, 0.3344, 0.2484], ["Ru", "2b", 0.5, 0, 0], ["Ir", "2c", 0.5, 0, 0.5], ["Ir", "4i", 0, 0.1667, 0], ["Ir", "4j", 0, 0.167, 0.5]], "relaxed_in": "r²SCAN", "starting_structure": "a calculated one from the Alexandria database"}, "ground_state": {"method": "r²SCAN", "program": "our DFT code", "energy_above_hull_meV_per_atom": 0, "magnetic_order": "none"}, "run_times": {"this_property": ["Our DFT code, r²SCAN single point with Bader charges (12 atoms, 432 k-points): 46 s on 4 vCPUs (AMD EPYC)."]}}